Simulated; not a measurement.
{"solid": "NiAl3", "about": "A crystal that was tested as a rival to conductors in their atomic layer deposition. It may be unstable, or no solid at these temperatures. It was relaxed from a database's structure, with no shaking. No other forms were searched, so this needn't be the lowest or the usual one.", "method": "Plane-wave PAW DFT, with no Hubbard U or spin–orbit coupling. rev-vdW-DF2 made the structures, and the other functionals are single points on those. Each energy had a search for lower electronic states, and is extrapolated to no smearing. optB88-vdW is close kin to rev-vdW-DF2, so their agreement shows little, and RPBE has no dispersion, which leaves layered and molecular crystals strained or unbound. Every functional's thermal terms come from rev-vdW-DF2's harmonic phonons (by phonopy), at a fixed volume, with no electronic, magnetic or configurational entropy. Melting, sublimation and other changes of phase are ignored.", "lab_check": "Against 26 measured enthalpies of formation of silicides and aluminides, the mean absolute error was 0.032 eV an atom (5.9% of the mean size) in rev-vdW-DF2, 0.046 (8.6%) in r²SCAN+rVV10, 0.049 (9.1%) in optB88-vdW and 0.026 (4.8%) in RPBE. In rev-vdW-DF2, 226 differences between them of over 0.1 eV an atom (0.29 on average) were 15% off, and 100% had the right sign. So rev-vdW-DF2 met our pass mark (0.07 eV an atom and 15%, with differences under 50% off and 85% right in sign). Other solids weren't checked.", "formation_in_eV_an_atom": {"from": "solid Ni and solid Al", "static_energy": {"rev-vdW-DF2": -0.418, "r²SCAN+rVV10": -0.406, "optB88-vdW": -0.432, "RPBE": -0.397}, "agreement_on_that": "The methods agree on the sign, and range over 0.03 eV an atom, or 8% of their mean.", "enthalpy_at_298_K": {"rev-vdW-DF2": -0.415, "r²SCAN+rVV10": -0.403, "optB88-vdW": -0.429, "RPBE": -0.394}, "free_energy_at_200_°C": {"rev-vdW-DF2": -0.403, "r²SCAN+rVV10": -0.391, "optB88-vdW": -0.417, "RPBE": -0.382}, "free_energy_at_300_°C": {"rev-vdW-DF2": -0.4, "r²SCAN+rVV10": -0.388, "optB88-vdW": -0.414, "RPBE": -0.379}, "free_energy_at_400_°C": {"rev-vdW-DF2": -0.397, "r²SCAN+rVV10": -0.385, "optB88-vdW": -0.411, "RPBE": -0.376}}, "in_rev-vdW-DF2": {"space_group": "Pnma (62)", "volume_in_Å³_an_atom": 14.62, "shortest_distances_in_Å": {"Al–Al": 2.738, "Al–Ni": 2.442}, "structure": {"cell": {"a_Å": 6.595, "b_Å": 7.365, "c_Å": 4.816, "alpha": 90.0, "beta": 90.0, "gamma": 90.0}, "fractional_positions": "Al 0.0064 0.2500 0.9161; Al 0.1711 0.4451 0.3626; Al 0.1711 0.0549 0.3626; Al 0.3289 0.5549 0.8626; Al 0.6711 0.4451 0.1374; Al 0.8289 0.9451 0.6374; Al 0.6711 0.0549 0.1374; Al 0.8289 0.5549 0.6374; Al 0.3289 0.9451 0.8626; Al 0.5064 0.2500 0.5839; Al 0.9936 0.7500 0.0839; Al 0.4936 0.7500 0.4161; Ni 0.8701 0.2500 0.4436; Ni 0.3701 0.2500 0.0564; Ni 0.1299 0.7500 0.5564; Ni 0.6299 0.7500 0.9436"}, "phonons": {"atoms_in_the_supercell": 32, "highest_in_cm⁻¹_with_no_LO–TO_splitting": 401, "zero_point_energy_in_eV_an_atom": 0.043, "entropy_at_298_K_in_J/K_a_mole_of_formula_units": 101.3}}, "run_times": ["rev-vdW-DF2 relaxation of a crystal (16 atoms): 10 s on 16 vCPUs (AMD EPYC).", "rev-vdW-DF2 single point, with a search for lower electronic states (16 atoms): 16 s on 16 vCPUs (AMD EPYC).", "r²SCAN+rVV10 single point, with a search for lower electronic states (16 atoms): 30 s on 16 vCPUs (AMD EPYC).", "optB88-vdW single point, with a search for lower electronic states (16 atoms): 18 s on 16 vCPUs (AMD EPYC).", "RPBE single point, with a search for lower electronic states (16 atoms): 13 s on 16 vCPUs (AMD EPYC).", "rev-vdW-DF2 forces for phonopy's finite displacements, in the DFT code (32 atoms): 61 s on 16 vCPUs (AMD EPYC)."]}